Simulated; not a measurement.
{"formula": "La2VPt3Ge4", "space_group": "P-4m2", "property": "altermagnetism and spin splitting", "method": {"name": "r²SCAN", "program": "dft", "known_error": "Its classing of a given order agreed with a second analysis for all 137 antiferromagnets in our tests, so it is as sure as the calculated order and structure."}, "notes": ["In the calculated order, spins are opposed in all of the V–V pairs at 4.33 Å and in none at 6.13 Å. The real crystal's pattern can be another.", "The values leave out spin–orbit coupling.", "The remaining notes are on the crystal's structure and ground state.", "r²SCAN can give a metal moments that are too large, or that the real one lacks, and can choose the wrong order."], "values": {"is_altermagnet": false, "largest_spin_moment_within_a_sphere_μB": 2.11}, "structure": {"cell": {"a": 4.332, "c": 10.418}, "sites": [["La", "2g", 0, 0.5, 0.256], ["V", "1a", 0, 0, 0], ["Pt", "1b", 0.5, 0.5, 0], ["Pt", "2g", 0, 0.5, 0.622], ["Ge", "1c", 0.5, 0.5, 0.5], ["Ge", "1d", 0, 0, 0.5], ["Ge", "2g", 0, 0.5, 0.8658]], "relaxed_in": "r²SCAN", "starting_structure": "a calculated one from the Alexandria database"}, "ground_state": {"method": "r²SCAN", "program": "dft", "energy_above_hull_meV_per_atom": 12, "magnetic_order": "antiferromagnetic"}, "notes_on_the_results": {"notes": ["It isn't an altermagnet, since a translation takes one spin's atoms to the other's, which makes the two spins' bands the same at every k-point. None of the orders that were searched is one."]}}